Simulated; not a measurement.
{"formula": "Li2PtO3", "space_group": "C2/m", "property": "relaxed structure and formation energy", "method": {"name": "r²SCAN", "program": "our DFT code", "known_error": "On oxides and halides in our tests, it missed measured formation enthalpies by 0.07 eV per atom and volumes by 1% on average. Its competing phases and elements may have used one too. Put on one zero, their energies agreed within 0.13 meV per atom in nine of ten, but about one magnetic run in fifty ended in another state."}, "notes": ["A learned potential took the relaxation's first steps, and DFT finished it. No distortion of lower symmetry was looked for, except any that an order of spins or orbitals brings, so the crystal may be unstable against one.", "The values with spin–orbit coupling rest on a further run, with no atom moved. All the others leave it out. In our tests on six compounds, our DFT code and VASP differed by 0.01 eV per atom on average in the coupling's effect on the formation energy.", "The hull is built from a list of measured and predicted phases of these elements, in the same method. Most of those were relaxed by a learned potential and then loosely by DFT, which in a few left the potential's cell as it was.", "In our tests the cohesive energies of 22 transition metals missed by 0.4 eV per atom on average, and a compound carries its elements' errors in proportion.", "A label such as Li1 counts that element's sites, in the structure's order.", "The formation energy is relative to bcc Li, fcc Pt and O₂ molecules.", "In our tests on compounds of Rh, Ir, Pd, Pt or Au with oxygen or a halogen, the gap in r²SCAN was typically 30 to 50% narrower than HSE06's, which may itself be too wide."], "structure": {"cell": {"a": 5.195, "b": 8.986, "c": 5.071, "beta": 110}, "sites": [["Li", "2a", 0, 0, 0], ["Li", "2d", 0, 0.5, 0.5], ["Li", "4g", 0, 0.3372, 0], ["Pt", "4h", 0, 0.1667, 0.5], ["O", "4i", 0.2319, 0, 0.7357], ["O", "8j", 0.249, 0.1735, 0.2668]], "relaxed_in": "r²SCAN", "before_relaxation": {"source": "a calculated one from the Open Quantum Materials Database", "space_group": "C2/m", "cell": {"a": 5.205, "b": 8.999, "c": 5.063, "beta": 110.1}, "sites": [["Li", "2a", 0, 0, 0], ["Li", "2d", 0, 0.5, 0.5], ["Li", "4g", 0, 0.3373, 0], ["Pt", "4h", 0, 0.1667, 0.5], ["O", "4i", 0.2352, 0, 0.74], ["O", "8j", 0.2489, 0.1724, 0.2631]]}}, "values": {"formation_energy_eV_per_atom": -1.495, "energy_above_hull_meV_per_atom": 0, "cohesive_energy_eV_per_atom": 4.39, "band_gap_eV": 2.41, "gap_is_direct": false, "least_direct_gap_eV": 2.44, "density_g_per_cm3": 7.67, "volume_Å3_per_atom": 9.27, "magnetic_order": "none", "formation_energy_with_spin_orbit_eV_per_atom": -1.51, "band_gap_with_spin_orbit_eV": 2.35, "least_direct_gap_with_spin_orbit_eV": 2.39, "dimensions_of_bonding": 3, "is_polar": false, "nearest_neighbours_Å": {"Pt–O": 2.03, "Li–O": 2.09}, "neighbours": {"Li1": "6 O (2 at 2.09 and 4 at 2.18 Å) [LiO₆ octahedron]", "Li2": "6 O (4 at 2.11 and 2 at 2.12 Å) [LiO₆ octahedron, angles 85 to 95°]", "Li3": "6 O (2 at 2.12, 2 at 2.14 and 2 at 2.18 Å) [LiO₆ octahedron, angles 86 to 94°]", "Pt": "6 O at 2.03 Å [PtO₆ octahedron, angles 85 to 93°]", "O1": "2 Pt at 2.03 Å and 4 Li (1 at 2.09, 1 at 2.12 and 2 at 2.14 Å)", "O2": "2 Pt at 2.03 Å and 4 Li (1 at 2.11, 1 at 2.12 and 2 at 2.18 Å)"}, "shortest_distances_of_other_pairs_Å": {"Li–Li": 2.93, "Li–Pt": 2.94, "Pt–Pt": 3.0}, "lowest_mixture_of_other_formulas": [{"formula": "Li8Pt4O11", "space_group": "P1", "share_of_atoms": 0.426, "formation_energy_eV_per_atom": -1.448, "structure_is_from": "OQMD"}, {"formula": "Li3PtO4", "space_group": "P2/c", "share_of_atoms": 0.296, "formation_energy_eV_per_atom": -1.495, "structure_is_from": "OQMD"}, {"formula": "Li4Pt3O8", "space_group": "R-3m", "share_of_atoms": 0.278, "formation_energy_eV_per_atom": -1.286, "structure_is_from": "Alexandria"}], "energy_above_that_mixture_meV_per_atom": -78}, "measured": ["Measured: band gap 2.3 eV (UV-visible reflectance)."], "notes_on_the_results": {"notes": ["Through their 6 O, Li1 and Li3 each share edges with 8 Li and 4 Pt, and corners with 2 Li (Li–O–Li 175°) and 4 Pt. Through its 6 O, Li2 shares edges with 6 Li and 6 Pt, and corners with 6 Li (Li–O–Li 175°). Through its 6 O, Pt shares edges with 9 Li and 3 Pt, and corners with 6 Li.", "Another structure of this formula, one from the Materials Project in space group C2, is level with the crystal, and has nearly the same volume.", "The relaxed crystal is itself among the listed phases, one built by analogy with a form of Li₂PdO₃.", "No moments survive from a start with parallel spins.", "The band gap is indirect, from the zone-boundary point k = (0, 1, 0) to a point near k = (0.14, 1, 0.38). The least direct gap lies at a point near k = (0.11, 1, 0.39). Here k is in the reciprocal axes of the conventional cell."]}, "run_times": {"relaxation_and_ground_state": ["Our DFT code, r²SCAN single point, 3 runs (12 atoms): from 5 s (60 k-points) to 18 s (392 k-points) on 4 vCPUs (AMD EPYC), summing to 30 s.", "Our DFT code, r²SCAN relaxation (12 atoms, 100 k-points, 6 steps): 11 s on 4 vCPUs (AMD EPYC).", "Our DFT code, r²SCAN single point with band energies (12 atoms, 100 k-points, bands at 152 k-points): 6 s on 16 vCPUs (AMD EPYC).", "Our DFT code, r²SCAN single point with band energies, 3 runs (12 atoms, 100 k-points): from 6 s (bands at 10 k-points) to 8 s (bands at 37 k-points) on 4 vCPUs (AMD EPYC), summing to 21 s.", "Our DFT code, r²SCAN+SOC single point with band energies (12 atoms, 60 k-points, bands at 12 k-points): 5 s on 16 vCPUs (AMD EPYC).", "Together these used 7.1 vCPU-minutes."]}}